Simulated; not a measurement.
{"formula": "Hf2AuAl3", "space_group": "Fmmm", "property": "relaxed structure and formation energy", "method": {"name": "r²SCAN", "program": "our DFT code", "known_error": "On alloys and other crystals with few anions or none in our tests, it missed measured formation enthalpies by 0.05 eV per atom and volumes by 1.5% on average. Its competing phases and elements may have used any of our builds. Put on one zero, their energies agreed within 0.13 meV per atom in nine of ten, but about one magnetic run in fifty ended in another state."}, "notes": ["A learned potential took the relaxation's first steps, and DFT finished it. No distortion of lower symmetry was looked for, except any that an order of spins or orbitals brings, so the crystal may be unstable against one.", "The values with spin–orbit coupling rest on a further run, with no atom moved. All the others leave it out. In our tests on six compounds, our DFT code and VASP differed by 0.01 eV per atom on average in the coupling's effect on the formation energy.", "The hull is built from a list of measured and predicted phases of these elements, in the same method. Most of those were relaxed by a learned potential and then loosely by DFT, which in a few left the potential's cell as it was.", "In our tests the cohesive energies of 22 transition metals missed by 0.4 eV per atom on average, and a compound carries its elements' errors in proportion.", "The states at the Fermi level are averaged over about 0.1 eV.", "A label such as Hf1 counts that element's sites, in the structure's order.", "The formation energy is relative to hcp Hf, fcc Au and fcc Al."], "values": {"formation_energy_eV_per_atom": -0.52, "energy_above_hull_meV_per_atom": 71, "cohesive_energy_eV_per_atom": 5.01, "band_gap_eV": 0.0, "states_at_fermi_level_per_eV_per_atom": 0.28, "unenhanced_sommerfeld_coefficient_mJ_per_K2_per_mol_of_atoms": 0.65, "density_g_per_cm3": 9.93, "volume_Å3_per_atom": 17.7, "magnetic_order": "none", "formation_energy_with_spin_orbit_eV_per_atom": -0.534, "band_gap_with_spin_orbit_eV": 0.0, "states_at_fermi_level_with_spin_orbit_per_eV_per_atom": 0.28, "dimensions_of_bonding": 3, "is_polar": false, "nearest_neighbours_Å": {"Au–Al": 2.55, "Hf–Al": 2.99}, "neighbours": {"Hf1": "8 Al (4 at 2.99 and 4 at 3.00 Å), 4 Au at 3.00 Å and 2 Hf at 3.09 Å", "Hf2": "10 Al (4 at 2.99 and 6 at 3.01 Å), 2 Au at 3.02 Å and 2 Hf at 3.04 and 3.14 Å", "Au": "5 Al (2 at 2.55, 1 at 2.56 and 2 at 3.09 Å) and 6 Hf (4 at 3.00 and 2 at 3.02 Å)", "Al1": "3 Au (1 at 2.56 and 2 at 3.09 Å), 2 Al at 2.59 Å and 6 Hf (4 at 2.99 and 2 at 3.01 Å)", "Al2": "1 Au at 2.55 Å, 4 Al (2 at 2.59 and 2 at 3.09 Å) and 6 Hf (2 at 2.99, 2 at 3.00 and 2 at 3.01 Å)"}, "lowest_mixture_of_other_formulas": [{"formula": "HfAl2", "space_group": "P6_3/mmc", "share_of_atoms": 0.5, "formation_energy_eV_per_atom": -0.512, "structure_is_from": "the Materials Project"}, {"formula": "HfAuAl", "space_group": "P-62m", "share_of_atoms": 0.5, "formation_energy_eV_per_atom": -0.626, "structure_is_from": "our own calculations"}], "energy_above_that_mixture_meV_per_atom": 49}, "structure": {"cell": {"a": 6.182, "b": 8.885, "c": 15.466}, "sites": [["Hf", "8f", 0.25, 0.25, 0.25], ["Hf", "8g", 0.2461, 0, 0], ["Au", "8i", 0, 0, 0.3332], ["Al", "8i", 0, 0, 0.1677], ["Al", "16m", 0, 0.2473, 0.4163]], "relaxed_in": "r²SCAN", "before_relaxation": {"source": "a calculated one from the Alexandria database", "space_group": "Fmmm", "cell": {"a": 6.211, "b": 8.927, "c": 15.57}, "sites": [["Hf", "8f", 0.25, 0.25, 0.25], ["Hf", "8g", 0.2459, 0, 0], ["Au", "8i", 0, 0, 0.3332], ["Al", "8i", 0, 0, 0.1675], ["Al", "16m", 0, 0.2477, 0.4167]]}}, "notes_on_the_results": {"notes": ["The crystal lies 71 meV per atom above another structure of this formula, one from the Materials Project in space group R-3m. That structure has a formation energy of −0.591 eV per atom and 17.2 Å³ per atom, and is listed with 6 atoms in its primitive cell. On its own mesh of k-points, that structure's gap is zero in r²SCAN.", "No lower state came from starting with parallel spins.", "Its electrons could fill whole bands, but these overlap the next by at least 1.02 eV."]}, "run_times": {"relaxation_and_ground_state": ["The learned potential PET-MAD, first guess at the structure, which DFT may not use (12 atoms): 23 s on 4 vCPUs (Intel Xeon).", "Our DFT code, r²SCAN single point, 4 runs (12 atoms): from 10 s (189 k-points, light settings) to 30 s (189 k-points, spin-polarised, light settings) on 4 vCPUs (Intel Xeon), summing to 80 s.", "Our DFT code, r²SCAN single point (12 atoms, 504 k-points): 7 s on 16 vCPUs (AMD EPYC).", "Our DFT code, r²SCAN relaxation (12 atoms, 189 k-points, 5 steps): 8 s on 16 vCPUs (Intel Xeon).", "Our DFT code, r²SCAN single point with band energies (12 atoms, 240 k-points, bands at 188 k-points): 15 s on 16 vCPUs (Intel Xeon).", "Our DFT code, r²SCAN single point with density of states (12 atoms, 96 k-points, 768-point k-mesh for the density of states): 12 s on 16 vCPUs (Intel Xeon).", "Our DFT code, r²SCAN+SOC single point with density of states (12 atoms, 96 k-points, 768-point k-mesh for the density of states): 38 s on 16 vCPUs (Intel Xeon).", "Together these used 28 vCPU-minutes."]}}